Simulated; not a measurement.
{"property": "capture of carriers at a defect's level", "host": "monoclinic HfO₂", "formula": "HfO2", "space_group": "P2_1/c", "defect": "Ca on a site of Hf next to an interstitial F", "symbol": "Ca_Hf–F_i", "level": "(-2/-3)", "method": "Every value is calculated by DFT, and not measured, in our plane-wave PAW DFT code. Each is under its method's name: the screened hybrid HSE06; DD-r²SCAN, which is r²SCAN with a share of 1/ε∞ = 0.22 of unscreened exact exchange; the middle-range hybrid HISS; or plain r²SCAN, whose gap is too narrow. The cell has 144 sites, on r²SCAN's lattice, with one mean-value k-point and smooth cutoffs centred on 510 eV (HSE06 and HISS) and 570 eV (DD-r²SCAN and r²SCAN). Each charge's start came from a search of many sites, shapes and spins in r²SCAN and HSE06, on an earlier build. HSE06 relaxed those starts. To find two states that a downhill path joins, one charge's structure is then given the other charge and relaxed. Each method relaxed both states at those spins, and followed each along the line through the minima, with closed shells kept unpolarised. Lower electronic states were searched for at both minima's structures, and not at the other points. The points take a looser SCF tolerance than the default, which moved a test's energy by under 0.2 meV. Where the carrier leaves its orbital on the defect, the difference of the two curves is extended as a straight line. Levels have Kumagai and Oba's correction (Phys. Rev. B 89, 195205), and count from that method's own band edges. The ions beyond the cell are added, as a second vibration that a point charge displaces, to the relaxation energies, Huang–Rhys factors, light, barriers and cross-sections. Cross-sections follow Alkauskas, Yan and Van de Walle (Phys. Rev. B 90, 075202), on each method's anharmonic curves. All take HSE06's electron–phonon coupling with the bands within 26 meV of the edge, uncorrected for the cell's charge, and a point charge's Sommerfeld factor at HSE06's harmonic mean mass. That analysis is by our own code. There is no spin–orbit coupling, dispersion term, vibrational entropy or narrowing of the gap by vibrations.", "lab_check": {"result": "This kind missed most of the marks that were set before it was compared with measurements. Only its levels passed. The figures are HSE06's, mostly for Si, Ge and GaN, and no gate oxide or silicon nitride was checked.", "levels": "Passed in HSE06 and DD-r²SCAN, and missed in the other two. 55 of 57 were found, and missed by 0.13 eV on average (10% of the gap), and by up to 0.67. DD-r²SCAN's missed by 0.13, HISS's by 0.18 and r²SCAN's by 0.28. Differences within a host missed by 0.14 eV, which is 90% of their mean size, though those over 0.2 eV had the right sign in 93% of pairs. The only three in oxides (Ga₂O₃ and ZnO) were all about 0.4 eV too shallow (34 to 71% of their depth). HSE06's gaps of GaN and AlN are 8% too narrow, and the other hybrids' 5 to 16% too wide. Oxides' gaps may be further off.", "relaxation_energies": "Missed. 20 were too large by 0.17 eV on average (53% of the measured mean), as an offset and not a factor, and the other hybrids' were larger still. In GaN about 0.07 eV of that comes from how the measured ones are defined. Changes within a host were good to 28%, and those over 0.1 eV had the right sign in 96% of pairs. Ten phonon energies were 37% too low, largely as they leave out the ions beyond the cell.", "light": "Missed. All 16 energies were too low, by 0.45 eV on average (17%; DD-r²SCAN's missed by 12% and HISS's by 11%) and by up to 1.3 in ZnO, though changes over 0.2 eV within a host all had the right sign. Ten widths in GaN were within 11% on average, but their order was unreliable.", "cross_sections": "Missed badly. 30 of 44 got a value. The 16 that release under three times their relaxation energy were off by a median factor of 10, and by up to 10⁵. The other 14 were off by a median factor of about 6,000, and by up to 10¹⁰ or more, nearly all too low, as were all 7 at attractive centres.", "barriers": "Missed. The cross-sections' own had a value for only 11, which missed by 0.02 eV on average, or as much as their size. Of the 16 classical barriers on the curves, 8 were under 0.1 eV, and the rest were 0.12 to 2.3 eV. So a high barrier or a small cross-section here doesn't show that the real capture is slow."}, "known_error": "A random sample, of 69 levels of 25 defects, was repeated in HSE06 in a cell about twice as large, at one k-point. In gaps over 2 eV the levels moved by 0.3% of the gap on average, the relaxation energies by 1.5% of their mean and the barriers by 5% of theirs. In narrower gaps those were 1.3%, 7% and 27%, the last mostly in a few cases. Cross-sections typically moved under twofold, but at worst by over 10⁵ (in Ge). By the later, fuller set of those repeats, about one in nine distances between the minima, and one in seven Huang–Rhys factors, moved by 10% or more. Searching 26 crossings in all coordinates changed their barriers by about 20% of their mean, and lowered 5 by over 0.1 eV. In a small cell, VASP's HSE06 repeated 172 sums of the two relaxation energies to 0.3% of their mean in the wider gaps, and to 0.5% in the narrower. In one more it ended in another electronic state, and was 55% higher. A barrier that rests on an extended curve is rough. Searching 61 defects again, with three times the random moves, found a lower state at 7 of their 183 stable charges (4%).", "definitions": "Q is the mass-weighted distance along the straight line from the higher charge's minimum (x = 0) to the lower's (x = 1). A charge's relaxation energy is its energy at the other's structure above its own minimum. Its phonon energy is from the cell's curvature along Q about that minimum, and its Huang–Rhys factor counts the phonons in its relaxation. A barrier on the curves is the least classical energy at which the two states meet, with the carrier at its band's edge. Tunnelling or a crossing off the line can make a real activation energy far lower, and a repulsive centre's field adds to it. Marcus's is (released − λ)²/4λ, for the mean relaxation energy λ, where the two are within twofold. A capture is inverted if it releases more than the final charge's relaxation energy. Light's energies are vertical ones, between the level and that band's edge. They're given where they lie in the gap and both charges keep the carrier on the defect, and don't show that it glows. A width is at half height, for a Gaussian. It takes one vibration along the line for all those in the cell, and so is narrower than they would give wherever soft and stiff ones both take part. A cross-section is for direct capture by many phonons alone, into one final structure, and is the coefficient over √(3kT/m), with the density-of-states mass. It leaves out capture through excited or hydrogen-like states, other vibrations, Auger capture and light, so a real one can be far larger. The carrier is taken to be in its band, though many oxides trap holes by themselves. A host's atom between the sites, with an empty site beside it, has sometimes just swung aside by about 1 Å, with its bonds whole. A small v is a vacancy.", "notes_with_values_in_HSE06_unless_they_name_another_method": ["In this host HSE06 traps a hole with no defect, about 0.11 eV from its band's edge. So a defect binds one only by as much as its level is deeper than that.", "Some of these results are doubtful; see the notes after them."], "band_gap_eV": {"HSE06": 5.72, "DD-r²SCAN": 6.58, "HISS": 6.58, "r²SCAN": 4.59}, "level_above_valence_band_eV": {"HSE06": 1.84, "DD-r²SCAN": 2.32, "HISS": 2.37, "r²SCAN": 1.16}, "distance_between_the_minima_u½Å": {"HSE06": 3.46, "DD-r²SCAN": 3.52, "HISS": 3.56, "r²SCAN": 3.33}, "longest_move_of_an_atom_Å": {"HSE06": 0.23, "DD-r²SCAN": 0.24, "HISS": 0.24, "r²SCAN": 0.21}, "part_of_each_relaxation_energy_from_ions_beyond_the_cell_eV": 0.28, "states": [{"charge": -2, "net_spin_μB": 1, "structure_in_HSE06": "One Ca lies on a 7-fold site of Hf, with 7 O at 2.23 to 2.44 Å and 1 F at 2.43 Å. One F lies between the sites, with 2 Hf at 2.16 to 2.40 Å, 7 O at 2.23 to 2.78 Å and 1 Ca at 2.43 Å. Those two atoms are 2.43 Å apart. Of the host's other atoms, these have drawn together: Hf–O from 3.73 to 2.87 Å.", "relaxation_is_a_rough_one_from_an_extended_curve_in": "HSE06 and r²SCAN", "relaxation_energy_eV": {"HSE06": 1.47, "DD-r²SCAN": 1.53, "HISS": 1.65, "r²SCAN": 1.32}, "phonon_energy_meV": {"HSE06": 30, "DD-r²SCAN": 30, "HISS": 31, "r²SCAN": 29}, "Huang_Rhys_factor": {"HSE06": 43.0, "DD-r²SCAN": 44.0, "HISS": 47.0, "r²SCAN": 40.0}}, {"charge": -3, "net_spin_μB": 0, "structure_in_HSE06": "One Ca lies on a 7-fold site of Hf, with 7 O at 2.23 to 2.47 Å and 1 F at 2.47 Å. One F lies between the sites, with 2 Hf at 2.20 to 2.21 Å, 7 O at 2.35 to 2.73 Å and 1 Ca at 2.47 Å. Those two atoms are 2.47 Å apart. Of the host's other atoms, these have drawn together: Hf–O from 3.73 to 2.88 Å.", "relaxation_energy_eV": {"HSE06": 1.75, "DD-r²SCAN": 1.78, "HISS": 1.83, "r²SCAN": 1.59}, "phonon_energy_meV": {"HSE06": 32, "DD-r²SCAN": 32, "HISS": 33, "r²SCAN": 32}, "Huang_Rhys_factor": {"HSE06": 49.0, "DD-r²SCAN": 50.0, "HISS": 51.0, "r²SCAN": 45.0}}], "electron_capture": {"reaction": "Ca_Hf–F_i(-2) + e⁻ → Ca_Hf–F_i(-3)", "centre": "repulsive", "energy_released_eV": {"HSE06": 3.88, "DD-r²SCAN": 4.26, "HISS": 4.2, "r²SCAN": 3.42}, "Marcus's_barrier_eV": {"HSE06": 0.8, "DD-r²SCAN": 1.03, "HISS": 0.87, "r²SCAN": 0.67}, "emitted_light_eV": {"HSE06": 2.13, "DD-r²SCAN": 2.48, "HISS": 2.37, "r²SCAN": 1.83}, "its_width_at_0_K_eV": {"HSE06": 0.64, "DD-r²SCAN": 0.63, "HISS": 0.64, "r²SCAN": 0.62}, "absorbed_light_that_frees_the_carrier_eV": {"DD-r²SCAN": 5.79, "HISS": 5.85}, "direct_multiphonon_cross_section_at_300_K_cm²": {"HSE06": "under 1e-24", "DD-r²SCAN": "under 1e-24", "HISS": "under 1e-24", "r²SCAN": "under 1e-24"}, "in_HSE06": {"coupling_eV_per_u½Å": 0.0077, "coupling_taken_at": "Ca_Hf–F_i(-2)", "Sommerfeld_factor_at_300_K": 0.00016}}, "hole_capture": {"reaction": "Ca_Hf–F_i(-3) + h⁺ → Ca_Hf–F_i(-2)", "centre": "attractive", "energy_released_eV": {"HSE06": 1.84, "DD-r²SCAN": 2.32, "HISS": 2.37, "r²SCAN": 1.16}, "barrier_rests_on_an_extended_curve_in": "HSE06, DD-r²SCAN, HISS and r²SCAN", "barrier_on_the_curves_eV": {"HSE06": 0.03, "r²SCAN": 0.01}, "Marcus's_barrier_eV": {"HSE06": 0.01, "DD-r²SCAN": 0.07, "HISS": 0.06, "r²SCAN": 0.01}, "emitted_light_eV": {"DD-r²SCAN": 0.79, "HISS": 0.73}, "its_width_at_0_K_eV": {"DD-r²SCAN": 0.52, "HISS": 0.56}, "absorbed_light_that_frees_the_carrier_eV": {"HSE06": 3.59, "DD-r²SCAN": 4.1, "HISS": 4.21, "r²SCAN": 2.75}, "doubts_on_the_cross_section": "A value over 1.4e-14 cm² passes what s-wave scattering allows at 300 K, so it only shows that the capture is very fast.", "direct_multiphonon_cross_section_at_300_K_cm²": {"HSE06": 2.3e-13, "DD-r²SCAN": 1.3e-14, "HISS": 3.3e-14, "r²SCAN": 3.4e-13}, "its_range_among_the_hybrids_in_decades": 1.2, "in_HSE06": {"coupling_eV_per_u½Å": 0.016, "coupling_taken_at": "Ca_Hf–F_i(-2)", "Sommerfeld_factor_at_300_K": 45.0, "coefficient_at_300_K_cm³_per_s": 1.5e-06, "cross_section_cm²": {"150 K": 4e-13, "450 K": 1.7e-13}, "its_activation_energy_near_300_K_eV": -0.02}}, "agreement_between_methods": {"the_level_lies": {"in the gap's lower half": "HSE06, DD-r²SCAN, HISS and r²SCAN"}, "the_lower_barrier_on_the_curves_is": {"the hole's": "HSE06, DD-r²SCAN, HISS and r²SCAN"}, "the_electron's_capture_is": {"inverted": "HSE06, DD-r²SCAN, HISS and r²SCAN"}, "the_hole's_capture_is": {"inverted": "HSE06, DD-r²SCAN and HISS", "not inverted": "r²SCAN"}, "range_of_λ_among_the_hybrids_as_percent_of_its_mean": 8}, "atoms_in_HSE06": {"orbital_that_takes_the_carrier": "By Löwdin's projections at x = 0.5 and one k-point, which can make like atoms differ, it has 58% on O2 (mostly p) and 22% on O12 (mostly p), and 6% on the half of the atoms that is furthest from the defect.", "bonds_and_near_distances_that_change_most_Å_from_-2_to_-3": ["O2–O12 2.12 → 2.41", "Hf2–F1 2.397 → 2.198", "Hf1–O2 2.146 → 1.976", "Hf1–O13 2.210 → 2.348", "Hf3–O11 2.225 → 2.343", "Hf3–O14 2.120 → 2.220", "Hf3–O2 2.141 → 2.051"], "columns": "atom | place at x = 0, in Å from the defect's middle | move to x = 1, in Å | moments at x = 0 and 1, in μB | Bader charges likewise", "nearest_atoms": ["Ca1 | -1.13 -0.23 0.39 | 0.05 0.03 -0.03 | 0.01 0.00 | 1.60 1.60", "F1 | 1.13 0.23 -0.39 | 0.06 -0.12 -0.17 | 0.05 0.00 | -0.80 -0.82", "Hf1 | 1.69 2.30 -0.09 | -0.07 -0.07 0.04 | 0.02 0.00 | 2.78 2.76", "O1 | -0.08 -2.07 -0.32 | -0.01 -0.03 0.00 | 0.00 0.00 | -1.33 -1.33", "O2 | 0.30 1.43 1.30 | 0.03 -0.01 -0.09 | 0.64 0.00 | -0.92 -1.34", "O3 | -1.89 1.27 -1.13 | -0.01 0.01 -0.01 | 0.00 0.00 | -1.41 -1.41", "O4 | -0.36 -1.02 2.39 | 0.00 -0.01 -0.03 | 0.00 0.00 | -1.35 -1.35", "O5 | 1.06 1.85 -2.13 | -0.01 0.00 0.00 | 0.00 0.00 | -1.35 -1.36", "O6 | -2.85 -1.49 1.47 | 0.00 0.01 -0.01 | 0.00 0.00 | -1.41 -1.41", "O7 | -2.43 1.33 1.64 | 0.01 0.00 0.00 | 0.00 0.00 | -1.39 -1.39", "Hf2 | 2.08 0.14 -2.58 | -0.01 -0.01 0.01 | 0.00 0.00 | 2.78 2.78", "O8 | -2.41 -1.42 -1.32 | 0.00 0.00 -0.01 | 0.00 0.00 | -1.41 -1.41", "O9 | 3.34 1.19 -1.04 | 0.01 -0.01 0.01 | 0.00 0.00 | -1.40 -1.41", "O10 | 2.83 -1.39 -1.25 | 0.04 -0.04 -0.02 | 0.00 0.00 | -1.40 -1.40", "O11 | 2.34 -1.44 1.39 | 0.01 0.00 -0.02 | 0.00 0.00 | -1.41 -1.41", "Hf3 | 1.29 0.08 2.63 | -0.08 0.12 -0.03 | -0.01 0.00 | 2.76 2.74", "O12 | 0.03 1.56 3.40 | -0.07 -0.10 0.19 | 0.24 0.00 | -1.22 -1.34", "O13 | 2.79 3.84 -1.23 | 0.02 0.02 -0.02 | 0.00 0.00 | -1.41 -1.41", "O14 | 1.95 -1.38 4.03 | -0.01 0.02 -0.01 | 0.00 0.00 | -1.41 -1.42", "O15 | -0.35 0.77 5.92 | -0.04 0.03 0.11 | 0.01 0.00 | -1.36 -1.36"]}, "curves_in_HSE06": {"columns": "x | Q in u½Å | the cell's energy in eV above its own minimum, of Ca_Hf–F_i(-2) | of Ca_Hf–F_i(-3). Brackets mark a point that the curve leaves out, as one charge's electrons are changing their state there or before it, and a dash one that wasn't obtained.", "points": ["-1.34 | -4.63 | 2.613 | (7.736)", "-1.00 | -3.45 | 1.412 | 5.882", "-0.67 | -2.31 | 0.611 | 4.099", "-0.33 | -1.16 | 0.149 | 2.620", "0.00 | 0.00 | 0.000 | 1.470", "0.25 | 0.86 | 0.079 | 0.828", "0.50 | 1.73 | 0.308 | 0.369", "0.75 | 2.59 | 0.671 | 0.093", "1.00 | 3.46 | (1.133) | 0.000", "1.31 | 4.52 | (1.502) | 0.144", "1.63 | 5.62 | – | 0.608", "1.94 | 6.72 | – | 1.412", "2.27 | 7.83 | – | 2.617"]}, "host_crystal": {"primitive_cell_Å": ["5.1136 0.0000 -0.0068", "0.0000 5.1816 0.0000", "-0.8647 0.0000 5.2237"], "supercell_matrix": [[-1, 2, -1], [1, 2, 1], [2, -1, -1]], "nearest_image_Å": 12.4, "means_over_directions_in_r²SCAN": {"optical_permittivity": 4.55, "static_permittivity": 17.6, "mean_longitudinal_optical_phonon_meV": 83}, "masses_of_one_band_and_valley_in_HSE06": {"electron": {"density_of_states": 1.6, "harmonic_mean": 1.3}, "hole": {"density_of_states": 3.1, "harmonic_mean": 2.7}}}, "notes_on_the_results": {"notes_with_values_in_HSE06_unless_they_name_another_method": ["This Ca_Hf–F_i(-2) lies 0.11 eV above the lowest that was found at that charge, and so is metastable. The level between the two charges' lowest states is at 1.95 eV from the valence band's edge.", "Ca_Hf–F_i(-2) is never the lowest charge (a negative U), by at least 0.20 eV: -1 and -3 are equal at 2.14 eV from the valence band's edge."]}, "run_times": ["HSE06 relaxation and search for lower electronic states in our DFT code, 4 runs (145 atoms): 29 to 44 s each on one H100.", "HSE06 in our DFT code: both charges' relaxations, the points of both curves, and the searches for lower electronic states (145 atoms): 260 s on one H100.", "HSE06 relaxation of the perfect supercell, and band edges in the primitive cell, in our DFT code (144 atoms): 19 s on one H200.", "HSE06 electron–phonon couplings with the band edges in our DFT code (145 atoms): 168 s on one H100.", "DD-r²SCAN in our DFT code: both charges' relaxations, the points of both curves, and the searches for lower electronic states (145 atoms): 335 s on one H100.", "DD-r²SCAN relaxation of the perfect supercell, and band edges in the primitive cell, in our DFT code (144 atoms): 26 s on one H200.", "HISS in our DFT code: both charges' relaxations, the points of both curves, and the searches for lower electronic states (145 atoms): 460 s on one H100.", "HISS relaxation of the perfect supercell, and band edges in the primitive cell, in our DFT code (144 atoms): 49 s on one H200.", "r²SCAN in our DFT code: both charges' relaxations, the points of both curves, and the searches for lower electronic states (145 atoms): 1,498 s on 32 vCPUs (AMD EPYC 9755).", "r²SCAN relaxation of the perfect supercell, and band edges in the primitive cell, in our DFT code (144 atoms): 21 s on 32 vCPUs (AMD EPYC)."]}